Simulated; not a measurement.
{"fragment": "RuCp(CO)", "formula": "RuC6H5O", "abbreviations": {"Cp": "cyclopentadienyl, C5H5"}, "face": "Ru(10-11)", "about": "Part of a network of reactions for the thermal atomic layer deposition of Ru on itself. The slab was cut from the crystal at rev-vdW-DF2's lattice (a = 2.711, c = 4.276 Å), and is 6.5 Å thick, with its lowest 50% of atoms held. In rev-vdW-DF2 its surface energy is 10% above that of the lowest face that was tried, (0001). In rev-vdW-DF2's tests of this slab with Cl, CO and an adatom, a finer k-mesh than the energies' moved an energy of adsorption by up to 0.02 eV (1.0%), a wider cell (where the site was the same) by 0.008 eV (0.4%), and more held layers by 0.09 eV (4.8%), where the percentages are of those energies' mean size.", "method": "Plane-wave PAW DFT. rev-vdW-DF2 made the structures and vibrations, from starts that learned potentials proposed, and r²SCAN+rVV10, optB88-vdW and RPBE are single points on those structures. optB88-vdW is close kin to rev-vdW-DF2, so their agreement shows little, and RPBE has no dispersion, so it binds large fragments too weakly. A star marks what is adsorbed. Each fragment is alone in its cell on a clean face, where a film that grows is crowded and rough. Energies are electronic, with no zero-point energy unless they say so. The slab is Ru56, with its lowest 28 atoms held, in a cell of 0.93 nm² by 25 Å, with a dipole correction. Its k-mesh is 2×2 shifted for structures and 3×3 for energies, which are extrapolated from a Gaussian smearing of 0.2 eV. Each energy had a search for lower electronic states. rev-vdW-DF2's also tested for a magnet, and the other methods have spin only where it found one. Free molecules and solids were relaxed in rev-vdW-DF2 too, in cells and meshes of their own, and each method has one cutoff for them and the slab. Atoms count as bonded within 1.22 times the sum of their covalent radii plus 0.1 Å, and hollows of different stacking aren't told apart. Wavenumbers are with the slab held still, so by the reduced mass the stretch of a bond to one of its atoms is too low, by up to about half where that atom is much the lighter.", "search": "The learned potential PET-MAD relaxed 112 starts, which were made by docking it at random sites. It then tried 96 changes to the lowest. Another learned potential relaxed 144 more starts. DFT relaxed 5 of the proposed structures.", "known_errors": ["Against 9 binding energies of H, O and small molecules on Ru, Rh and Ir, derived from measurements, the mean absolute error was 0.33 eV (29% of the mean size) in rev-vdW-DF2, 0.49 (43%) in r²SCAN+rVV10, 0.33 (29%) in optB88-vdW and 0.29 (25%) in RPBE. In rev-vdW-DF2, all of them were too strong. RPBE's error is mostly that of NH₃ and two alkanes, which it binds too weakly or not at all. In rev-vdW-DF2, 7 differences between them of over 0.2 eV (0.61 on average) were 25% off, and 100% had the right sign. So rev-vdW-DF2 missed our pass mark (0.2 eV and 25%, with differences under 50% off and 85% right in sign). Trends between faces are barely tested. No measured case had a halogen, a precursor or a large ligand, or was on Mo or a compound.", "In all 26 whole reactions that were checked against tabulated enthalpies (of metal halides, carbonyls and RuO₄), all four methods put the way from the gaseous precursor to the film too far uphill, by a mean 1.6 to 1.9 eV a molecule (47% to 57% of the mean size). Their spread doesn't show this error, and how it's shared among the steps is unknown.", "A random 75 early fragments were searched again, about three times as hard and from another seed. In rev-vdW-DF2 that found a state over 0.1 eV lower (3% of a mean formation energy) in 6 of them, by at most 0.8 eV. The larger ones among them had had about 50 to 65 starts on PET-MAD, where later ones have 112."], "first_starts_that_became_something_else_on_PET-MAD": {"Ru(cyclo[CCHCHCHCH])(CO)* + H*": 1, "RuH(cyclo[CCHCHCHCH])(CO)*": 1, "Ru(Cp)* + CO*": 1}, "formation_energy_eV": {"reaction": "Ru(solid) + 6 CH4(g) + H2O(g) → RuCp(CO)* + 10.5 H2(g)", "rev-vdW-DF2": 4.88, "r²SCAN+rVV10": 5.45, "optB88-vdW": 4.87, "RPBE": 6.79, "range": "1.92 eV, 35% of their mean size (0.58 eV without RPBE)", "signs": "agree"}, "in_rev-vdW-DF2": {"bonded": "Ru to 4 Ru; C to 3 Ru; O to 1 Ru", "bonds_to_the_slab_Å": {"Ru1–Ru(s)": [2.58, 2.58, 2.74, 2.75], "C12–Ru(s)": [2.17, 2.19, 2.25], "O13–Ru(s)": [2.17]}, "own_bonds_Å": {"Ru1–C2": 2.27, "Ru1–C4": 2.27, "C2–C4": 1.43, "Ru1–C6": 2.25, "C4–C6": 1.43, "Ru1–C8": 2.25, "C6–C8": 1.43, "Ru1–C10": 2.26, "C2–C10": 1.44, "C8–C10": 1.43, "Ru1–C12": 1.97, "C12–O13": 1.26}, "bader_charge_e": -0.4, "bader_charges_e": {"Ru1": 0.4, "C2": -0.1, "C4": -0.09, "C6": -0.09, "C8": -0.09, "C10": -0.1, "C12": 0.34, "O13": -1.07}, "work_function_eV": {"clean": 5.2, "with_it": 4.3}, "d_band_centre_of_the_bonded_atoms_when_clean_eV": -1.38, "largest_move_of_a_slab_atom_Å": 0.14, "wavenumbers_cm-1": "42 59 79 110 121 142 154 292 320 327 337 339 418 527 568 571 795 804 806 812 832 884 898 986 998 1042 1046 1102 1245 1335 1340 1369 1399 1409 3131 3139 3145 3153 3160", "poses_and_their_eV_above_it_on_the_structures_mesh": [["Ru to 4 Ru; C to 3 Ru; O to 1 Ru", 0.0], ["Ru to 4 Ru; C to 2 Ru; O to 2 Ru", 0.11]], "structure_Å": "Ru1 0.00 0.00 1.74; C2 -1.71 -0.40 3.17; H3 -2.68 -0.76 2.85; C4 -0.59 -1.20 3.57; H5 -0.57 -2.29 3.58; C6 0.48 -0.32 3.91; H7 1.48 -0.62 4.21; C8 0.03 1.03 3.74; H9 0.62 1.92 3.90; C10 -1.33 0.98 3.28; H11 -1.96 1.84 3.07; C12 1.95 -0.01 1.41; O13 3.01 0.00 2.09; Ru(s) 1.39 1.36 -0.20; Ru(s) 1.39 -1.35 -0.20; Ru(s) -1.28 -1.44 0.03; Ru(s) -1.27 1.45 0.03; Ru(s) 3.74 0.01 0.05"}, "run_times": ["a search for a fragment's poses with the learned potential PET-MAD (69 atoms): 531 s on 16 vCPUs (AMD EPYC).", "relaxations with a learned potential, and not DFT (69 atoms): 32 s on one shared H100.", "rev-vdW-DF2 relaxation of a slab, 6 runs (56 to 69 atoms): 27 to 474 s each on 16 vCPUs (AMD EPYC, Intel Xeon).", "rev-vdW-DF2 single point on a slab, with a search for lower electronic states, 3 runs (56 to 69 atoms): 19 to 488 s each on 16 vCPUs (AMD EPYC, Intel Xeon).", "r²SCAN+rVV10 single point on a slab, with a search for lower electronic states, 2 runs (56 to 69 atoms): 107 to 161 s each on 16 vCPUs (AMD EPYC).", "optB88-vdW single point on a slab, with a search for lower electronic states, 2 runs (56 to 69 atoms): 43 to 68 s each on 16 vCPUs (AMD EPYC, Intel Xeon).", "RPBE single point on a slab, with a search for lower electronic states, 2 runs (56 to 69 atoms): 29 to 39 s each on 16 vCPUs (AMD EPYC).", "rev-vdW-DF2 force constants of an adsorbate by finite differences in the DFT code, 3 runs (69 atoms): 310 to 888 s each on 16 vCPUs (AMD EPYC, Intel Xeon)."]}